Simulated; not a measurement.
{"formula": "AgNbO(SeO3)2", "space_group": "Cmcm", "property": "surface energy and band edges", "of": {"face": "(1 1 0)", "termination": "O, with half a plane of Ag at 0.66 Å, Se at 0.80 Å and 3 O at 1.88 Å beneath it as cut"}, "method": {"name": "r²SCAN+rVV10 on a slab, with HSE06 for the band edges that are marked so", "program": "dft", "known_error": "In our tests on ten faces, ionisation energies were on average 0.4 eV off in HSE06 and 0.8 in r²SCAN, and up to 1.1 and 1.7 too low (MgO), and seven faces' affinities 0.3 and 0.4 eV off on average, and up to 0.9 and 1.2; the surface energy is untested."}, "notes": ["Layers, chains or molecules can stay where the learned potential left them, with forces under the limit, so the outer atoms' moves are unsure.", "The cut isn't flat, but goes round some atoms.", "The cut breaks 8.3 Ag–O (2.42 Å) bonds per nm², besides 8.3 Ag–O (2.95 Å) contacts, for the two new faces together.", "The slab is bare and stoichiometric. A learned potential (PET-OMat) chose its cut and starting positions, from which r²SCAN+rVV10 relaxed it, with its middle held. A reconstruction may have been missed.", "The remaining notes are on the crystal's structure and ground state.", "r²SCAN+rVV10 puts Cu's and Ag's filled d levels too high, so such a compound's gap is typically 0.8 to 1.5 eV too narrow, and can close."], "caution": "Some of these results are doubtful; see the notes after them.", "values": {"surface_energy_J_per_m2": 0.5, "ionisation_energy_eV": 6.1, "electron_affinity_eV": 4.32, "ionisation_energy_hse06_eV": 6.93, "electron_affinity_hse06_eV": 4.05, "gap_at_face_eV": 1.78, "tensile_surface_stress_averaged_over_directions_N_per_m": -0.6, "outer_atoms_move_out_from_slab_middle_A": {"O": 0.33}}, "structure": {"cell": {"a": 10.691, "b": 7.748, "c": 7.288}, "sites": [["Ag", "4a", 0, 0, 0], ["Nb", "4b", 0, 0.5, 0], ["Se", "8g", 0.2127, 0.2351, 0.25], ["O", "4c", 0, 0.5829, 0.25], ["O", "8g", 0.1462, 0.0406, 0.25], ["O", "16h", 0.1318, 0.3287, 0.0665]], "relaxed_in": "r²SCAN+rVV10", "starting_structure": "a measured one from the Crystallography Open Database", "slab": {"atoms": 66, "thickness_A": 18.8, "surface_cell": {"a": 6.6, "b": 7.29, "gamma": 90.0}}}, "ground_state": {"method": "r²SCAN+rVV10", "program": "dft", "energy_above_hull_meV_per_atom": 0, "magnetic_order": "none"}, "notes_on_the_results": {"notes": ["Relaxing moves Ag atoms by up to 1.8 Å, so the values are of a face that has rearranged, and may no longer end as it was cut."]}, "run_times": {"this_property": ["The learned potential PET-OMat, first guess at the structure, which DFT may not use (22 atoms): 17 s on 4 vCPUs (Intel Xeon).", "The learned potential PET-OMat, screening and relaxations of candidate slabs, 3 runs (at most 128 atoms): from 3.9 min (1 face) to 10 min (12 faces) on 16 vCPUs (AMD EPYC), summing to 20 min.", "r²SCAN+rVV10 relaxation in a fixed cell, 6 runs (cell with vacuum): from 32 s (44 atoms, 9 k-points, 7 steps) to 3.8 min (132 atoms, 6 k-points, 9 steps) on 16 vCPUs (Intel Xeon), summing to 8.9 min.", "r²SCAN+rVV10 single point, 7 runs (cell with vacuum): from 14 s (44 atoms, 9 k-points) to 49 s (88 atoms, 2 k-points) on 16 vCPUs, summing to 3.6 min.", "r²SCAN+rVV10 single point, 5 runs: from 8 s (22 atoms, 48 k-points) to 52 s (44 atoms, 4 k-points, cell with vacuum) on 4 vCPUs, summing to 1.9 min.", "r²SCAN+rVV10 single point with band energies, 3 runs (cell with vacuum): from 37 s (66 atoms, 9 k-points, bands at 16 k-points) to 5.8 min (132 atoms, 6 k-points, bands at 14 k-points) on 16 vCPUs (Intel Xeon), summing to 8.3 min.", "r²SCAN+rVV10 single point with band energies, 2 runs (22 atoms, bands at 1 k-point): 7 s (36 k-points) and 8 s (48 k-points) on 4 vCPUs (AMD EPYC).", "HSE06 single point (22 atoms, 48 k-points): 27 s on 16 vCPUs (AMD EPYC).", "HSE06 single point, 3 runs (cell with vacuum): from 47 s (44 atoms, 4 k-points) to 1.7 min (88 atoms, 2 k-points) on 16 vCPUs (Intel Xeon), summing to 3.8 min.", "Together these used 12 vCPU-hours.", "These runs were for 3 cuts of its faces together."]}}